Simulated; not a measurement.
{"formula": "KScTe2O8", "space_group": "C2/c", "property": "relaxed structure and formation energy", "method": {"name": "r²SCAN", "program": "our DFT code", "known_error": "On oxides and halides in our tests, it missed measured formation enthalpies by 0.07 eV per atom and volumes by 1% on average. Its competing phases and elements may have used any of our builds. Put on one zero, their energies agreed within 0.13 meV per atom in nine of ten, but about one magnetic run in fifty ended in another state."}, "notes": ["A learned potential took the relaxation's first steps, and DFT finished it. No distortion of lower symmetry was looked for, except any that an order of spins or orbitals brings, so the crystal may be unstable against one.", "The values with spin–orbit coupling rest on a further run, with no atom moved. All the others leave it out. In our tests on six compounds, our DFT code and VASP differed by 0.01 eV per atom on average in the coupling's effect on the formation energy.", "The hull is built from a list of measured and predicted phases of these elements, in the same method. Most of those were relaxed by a learned potential and then loosely by DFT, which in a few left the potential's cell as it was.", "In our tests the cohesive energies of 22 transition metals missed by 0.4 eV per atom on average, and a compound carries its elements' errors in proportion.", "A label such as O1 counts that element's sites, in the structure's order.", "The formation energy is relative to bcc K, hcp Sc (ferromagnetic in r²SCAN, unlike the real metal; the moments lower that metal by about 40 meV per Sc atom), trigonal Te and O₂ molecules.", "Our list of phases has no other structure of this formula, so none was compared.", "The gap in r²SCAN is typically 20 to 30% too narrow, by our tests."], "values": {"formation_energy_eV_per_atom": -1.807, "energy_above_hull_meV_per_atom": 0, "cohesive_energy_eV_per_atom": 4.49, "band_gap_eV": 2.72, "gap_is_direct": false, "least_direct_gap_eV": 2.75, "density_g_per_cm3": 5.25, "volume_Å3_per_atom": 12.32, "magnetic_order": "none", "formation_energy_with_spin_orbit_eV_per_atom": -1.795, "band_gap_with_spin_orbit_eV": 2.72, "least_direct_gap_with_spin_orbit_eV": 2.76, "dimensions_of_bonding": 3, "is_polar": false, "nearest_neighbours_Å": {"Te–O": 1.84, "Sc–O": 2.02, "K–O": 2.71}, "neighbours": {"K": "12 O (10 at 2.71 to 2.91 and 2 at 3.42 Å) [2 more O at 3.73 Å]", "Sc": "6 O (2 at 2.02, 2 at 2.14 and 2 at 2.30 Å) [2 more O at 2.91 Å]", "Te": "6 O at 1.84 to 2.05 Å [TeO₆ octahedron, uneven bonds, angles 76 to 102°]", "O1": "2 Te at 1.98 and 2.05 Å (104° apart), 1 Sc at 2.30 Å and 1 K at 2.91 Å", "O2": "1 Te at 1.84 Å, 1 Sc at 2.02 Å (Te–O–Sc 149°) and 2 K at 2.71 and 3.42 Å", "O3": "2 Te at 1.96 Å (132° apart) and 2 K at 2.73 and 2.82 Å", "O4": "1 Te at 1.85 Å, 1 Sc at 2.14 Å (Te–O–Sc 135°) and 1 K at 2.89 Å"}, "shortest_distances_of_other_pairs_Å": {"K–Te": 3.57, "K–Sc": 3.58}, "lowest_mixture_of_other_formulas": [{"formula": "KTe2O6", "space_group": "C2/m", "share_of_atoms": 0.5, "formation_energy_eV_per_atom": -1.263, "structure_is_from": "the Materials Project"}, {"formula": "Sc2TeO6", "space_group": "P321", "share_of_atoms": 0.333, "formation_energy_eV_per_atom": -2.696, "structure_is_from": "the Materials Project"}, {"formula": "K3ScTe2O9", "space_group": "P6_3/mmc", "share_of_atoms": 0.139, "formation_energy_eV_per_atom": -1.934, "structure_is_by_analogy": true}, {"formula": "O2", "space_group": "C2/m", "share_of_atoms": 0.028, "formation_energy_eV_per_atom": -0.028, "structure_is_from": "the Materials Project"}], "energy_above_that_mixture_meV_per_atom": -7}, "structure": {"cell": {"a": 10.503, "b": 10.257, "c": 7.162, "beta": 129.99}, "sites": [["K", "4e", 0, 0.2009, 0.25], ["Sc", "4e", 0, 0.7923, 0.25], ["Te", "8f", 0.1959, 0.4907, 0.702], ["O", "8f", 0.018, 0.3864, 0.9595], ["O", "8f", 0.121, 0.0916, 0.6805], ["O", "8f", 0.1873, 0.4227, 0.4378], ["O", "8f", 0.2071, 0.1615, 0.1209]], "relaxed_in": "r²SCAN", "before_relaxation": {"source": "a guess, made by putting other elements into another crystal's structure, and relaxing or resizing it with learned potentials", "space_group": "C2/c", "cell": {"a": 10.515, "b": 10.275, "c": 7.167, "beta": 130.05}, "sites": [["K", "4e", 0, 0.2014, 0.25], ["Sc", "4e", 0, 0.7915, 0.25], ["Te", "8f", 0.1969, 0.4903, 0.7035], ["O", "8f", 0.0182, 0.3869, 0.9586], ["O", "8f", 0.1193, 0.0913, 0.6798], ["O", "8f", 0.1876, 0.4209, 0.4382], ["O", "8f", 0.2079, 0.163, 0.1198]]}}, "notes_on_the_results": {"notes": ["Through its 6 O, Sc shares corners with 8 Te. Through its 6 O, Te shares an edge with 1 Te, and corners with 4 Sc and 2 Te (Te–O–Te 132°). That count leaves out K.", "The relaxed crystal is itself among the listed phases, one built by analogy with a form of KScW₂O₈.", "No moments survive from a start with parallel spins.", "The band gap is indirect, from a point near k = (0.61, 0.06, −0.41) to Γ. The least direct gap lies at Γ. Here k is in the reciprocal axes of the conventional cell."]}, "run_times": {"relaxation_and_ground_state": ["The learned potential PET-MAD, first guess at the structure, which DFT may not use (24 atoms): 13 s on 4 vCPUs (AMD EPYC).", "Our DFT code, r²SCAN single point, 2 runs (24 atoms): 11 s (3×3×3 k-mesh) and 35 s (32 k-points, spin-polarised) on 4 vCPUs (Intel Xeon).", "Our DFT code, r²SCAN single point (24 atoms, 144 k-points): 16 s on 16 vCPUs (Intel Xeon).", "Our DFT code, r²SCAN relaxation (24 atoms, 32 k-points, 6 steps): 17 s on 16 vCPUs (Intel Xeon).", "Our DFT code, r²SCAN single point with band energies (24 atoms, 32 k-points, bands at 76 k-points): 13 s on 16 vCPUs (Intel Xeon).", "Our DFT code, r²SCAN single point with band energies (24 atoms, 32 k-points, bands at 15 k-points): 14 s on 4 vCPUs (Intel Xeon).", "Our DFT code, r²SCAN+SOC single point with band energies (24 atoms, 3×3×3 k-mesh, bands at 12 k-points): 18 s on 16 vCPUs (Intel Xeon).", "Together these used 22 vCPU-minutes."]}}